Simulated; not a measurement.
{"formula": "Y3Mn2N6", "space_group": "I4/mmm", "property": "magnetic ground state among collinear orders", "method": {"name": "r²SCAN", "program": "dft", "known_error": "On metals of V to Ni other than oxides and halides in our tests, it told rightly whether a magnet has a net moment or is an antiferromagnet in 82 of 96, made strong magnets' net moments 14% too large on average, and gave moments to 13 of 22 that have no magnetic order. Its competing phases and elements may have used any of our builds. Put on one zero, their energies agreed within 0.13 meV per atom in nine of ten, but about one magnetic run in fifty ended in another state."}, "notes": ["The moments are spins alone, and a site's is that within a sphere whose radius is about 0.4 of its atom's shortest bond.", "Plain r²SCAN's moments in the antiferromagnetic metals that we tested were about right where the measured ones are large, but 1 to 2 μB too high where those are about 2 μB or less. Plain r²SCAN also gives moments, small or large, to many metals that have no magnetic order."], "caution": "Some of these results are doubtful; see the notes after them.", "values": {"magnetic_order": "antiferromagnetic", "kind_of_order_is_decided_in_this_method": true, "net_moment_μB_per_formula_unit": 0.0, "site_moments_μB": {"Mn": [2.09, -2.09]}, "list_of_orders": [{"order": "the ground state's order (spins opposed in none of the Mn–Mn pairs at 3.74 Å, all at 3.95 Å and all at 6.10 Å)", "energy_meV_per_magnetic_atom": -24}, {"order": "spins opposed in none of the Mn–Mn pairs at 3.74 Å, none at 3.95 Å and all at 6.10 Å", "energy_meV_per_magnetic_atom": -14.5}, {"order": "spins opposed in none of the Mn–Mn pairs at 3.74 Å, all at 3.95 Å and none at 6.10 Å", "energy_meV_per_magnetic_atom": -9.5}, {"order": "parallel spins", "energy_meV_per_magnetic_atom": 0}, {"order": "spins opposed in all of the Mn–Mn pairs at 3.74 Å, all at 3.95 Å and half at 6.10 Å", "energy_meV_per_magnetic_atom": 98}]}, "structure": {"cell": {"a": 3.737, "c": 18.9}, "sites": [["Y", "2a", 0, 0, 0], ["Y", "4e", 0, 0, 0.1788], ["Mn", "4e", 0, 0, 0.3951], ["N", "4e", 0, 0, 0.3009], ["N", "8g", 0, 0.5, 0.0845]], "relaxed_in": "r²SCAN", "starting_structure": "a calculated one from the Alexandria database"}, "ground_state": {"method": "r²SCAN", "program": "dft", "energy_above_hull_meV_per_atom": 104}, "notes_on_the_results": {"notes": ["By their coarse meshes of k-points, the list's energies can be several meV off.", "Spins are parallel out to 3.74 Å, and opposed in all of the Mn–Mn pairs at 3.97 Å and in none at 5.29 Å. The spins form alternating (001) layers, 4.0 to 5.5 Å apart. The pairs that N bridges at over 140° are Mn–N–Mn at 3.74 Å (157°), all parallel.", "This is the lowest state found from 14 collinear starts. The list's distances and energies, per Mn, are from rougher runs with fewer k-points, on the structure relaxed from parallel spins. With the two compared states relaxed and with the full k-points, this state lies 27 meV per Mn below parallel spins. The list leaves out further states, from +50 up."]}}